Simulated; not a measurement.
{"formula": "Gd2CoGe2", "space_group": "C2/m", "property": "surface energy and work function", "of": {"face": "(2 0 -1)", "termination": "Gd, with GdGe at 0.28 Å beneath it as cut"}, "method": {"name": "r²SCAN on a slab", "program": "dft", "known_error": "In our r²SCAN tests on four faces of Fe and Ni, work functions were 0.25 to 1.0 eV too low, and Fe's mean surface energy matched measurement; other magnets' are untested."}, "notes": ["The slab was started in the crystal's magnetic order, and no other was tried at the face.", "The surface stress is rough: in our test on one face of a metal, it went from 0.8 to 1.9 N/m with the mesh and the thickness.", "The moments are sizes, for each element's outermost atoms, however deep those lie. Each is within a sphere whose radius is about 0.4 of its atom's shortest bond, so a change in that bond at the face changes the value by that alone.", "The cut breaks 18.4 Gd–Gd (3.58 to 3.72 Å), 15.7 Gd–Ge (3.17 to 3.18 Å) and 5.2 Gd–Co (3.30 Å) bonds per nm², for the two new faces together.", "The slab is bare and stoichiometric. A learned potential (PET-OMat, with Tb for Gd) chose its cut and starting positions, from which r²SCAN relaxed it. A reconstruction may have been missed, and no other thickness was tried.", "The remaining notes are on the crystal's structure and ground state.", "r²SCAN puts the magnetic metals Cr, Fe and Co too low in energy beside many of their compounds, so one that has been made can seem unstable, most of all where that element is among its competing phases.", "r²SCAN can give a metal moments that are too large, or that the real one lacks, and can choose the wrong order."], "structure": {"cell": {"a": 10.717, "b": 4.218, "c": 10.326, "beta": 119.03}, "sites": [["Gd", "4i", 0.0038, 0, 0.3285], ["Gd", "4i", 0.1859, 0, 0.1002], ["Co", "4i", 0.2777, 0, 0.6206], ["Ge", "4i", 0.3466, 0, 0.4285], ["Ge", "4i", 0.4953, 0, 0.1285]], "relaxed_in": "r²SCAN", "starting_structure": "a calculated one from the Open Quantum Materials Database", "slab": {"atoms": 40, "thickness_A": 10.7, "surface_cell": {"a": 4.22, "b": 18.07, "gamma": 90.0}}}, "values": {"surface_energy_J_per_m2": 0.92, "work_function_eV": 2.66, "tensile_surface_stress_averaged_over_directions_N_per_m": 1.0, "outer_atoms_move_out_from_slab_middle_A": {"Gd": -0.11}, "moment_within_spheres_of_topmost_atoms_μB": {"Gd": 7.09, "Co": 1.42}, "their_moment_within_spheres_in_the_crystal_μB": {"Gd": 7.11, "Co": 1.41}}, "ground_state": {"method": "r²SCAN", "program": "dft", "energy_above_hull_meV_per_atom": 2, "magnetic_order": "antiferromagnetic"}, "run_times": {"this_property": ["The learned potential PET-OMat, first guess at the structure, which DFT may not use (20 atoms): 6 s on 4 vCPUs (AMD EPYC).", "The learned potential PET-OMat, screening and relaxations of candidate slabs, 3 runs (at most 96 atoms): from 45 s (1 face) to 3.9 min (12 faces) on 16 vCPUs, summing to 6.0 min.", "r²SCAN relaxation in a fixed cell, 3 runs (spin-polarised, cell with vacuum): from 2.2 min (20 atoms, 81 k-points, 6 steps) to 3.4 min (60 atoms, 18 k-points, 6 steps) on 16 vCPUs (Intel Xeon), summing to 9.0 min.", "r²SCAN single point, 6 runs (spin-polarised): from 1.8 min (40 atoms, 39 k-points, cell with vacuum) to 6.1 min (60 atoms, 39 k-points, cell with vacuum) on 16 vCPUs (Intel Xeon), summing to 21 min.", "Together these used 9.5 vCPU-hours.", "These runs were for 3 cuts of its faces together."]}}